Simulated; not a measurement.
{"formula": "Cu4SnP10", "space_group": "R3m", "property": "doping limits", "method": {"name": "r²SCAN supercells of the charged native defects, at one k-point, corrected for their size, and set against HSE06's band edges", "program": "VASP 6.6.1, with our DFT code for the band edges and the permittivity, and pydefect 0.10.1 for the correction", "known_error": "Where two crystals' limits differed by 0.75 eV or more, the one with the lower value had reached the higher measured carrier density in 26 of 26 p-type pairs, mostly against three oxides, and 36 of 47 n-type ones, and in wide gaps the limits can be too hopeful by 0.7 eV or more."}, "notes": ["A limit is the Fermi level at which the first of these native defects costs nothing, and says nothing of whether a dopant dissolves or is shallow."], "values": {"host_band_gap_eV": 1.04, "p_type_limit_above_valence_band_eV": 0.07, "n_type_limit_below_conduction_band_eV": -0.66, "growth_for_these_limits": "the best for each doping"}, "structure": {"cell": {"a": 7.276, "c": 17.762}, "sites": [["Cu", "3a", 0, 0, 0], ["Cu", "9b", 0.1632, 0.8368, 0.2067], ["Sn", "3a", 0, 0, 0.4279], ["P", "3a", 0, 0, 0.873], ["P", "9b", 0.1631, 0.8369, 0.832], ["P", "9b", 0.1647, 0.8353, 0.7092], ["P", "9b", 0.1713, 0.8287, 0.3326]], "relaxed_in": "r²SCAN", "starting_structure": "a calculated one from the Materials Project"}, "ground_state": {"method": "r²SCAN", "program": "our DFT code", "energy_above_hull_meV_per_atom": 0, "magnetic_order": "none"}, "notes_on_the_results": {"notes": ["The limits are from vacancies of Cu, Sn and P; the vacancy of a whole P₁₀ group; interstitial Cu, Sn and P; the antisites Cu on Sn, Cu on P, Sn on Cu, Sn on P, P on Cu and P on Sn. Of the sites of P, only three were calculated. Net charges are in brackets, with any spin. The elements' usual charges are no guide here, so each is taken with its electrons paired at growing charges of both signs, up to one that is too great for it, and beyond 4 only as far as its ions' full charges lead. Unpaired electrons are tried where one of those states has a level for them. A listed state needn't be the defect's stable one anywhere in the gap, and at a high charge may include carriers that the host traps beside it. A defect that rebuilds its bonds in a way that wasn't calculated may cost less, which would make a limit too hopeful. No group was calculated as an interstitial. The supercell has 60 atoms, and its images lie 10.3 Å apart. There, at one mean-value k-point, away from Γ, VASP relaxed 220 defect structures with PBEsol, and then, with r²SCAN, each defect's best at each charge that it held. A relaxation stops, often at its first step in the second functional, once it is predicted to gain under 4 meV more in the first or 8 meV in the second, and that gain is counted. One that runs out of steps may have up to 50 meV left. The size correction (after Kumagai and Oba) uses a static permittivity of 15.1 to 16.4 by axis.", "Aligned by the mean electrostatic potential, HSE06's valence-band top lies 0.39 eV below r²SCAN's, and its conduction-band bottom 0.05 eV above r²SCAN's, whose gap is 0.60 eV with the supercell's settings. These values leave out spin–orbit coupling, which hardly changes the ground state's gap. The chemical potentials are bounded by the crystal's competing phases, calculated in our DFT code with r²SCAN at 0 K. Any lower form of its own formula is ignored.", "p-type limit: 0.07 eV, counted from the valence-band top into the gap. With the Fermi level there, interstitial Cu (+) and Sn on Cu (+) cost nothing. By HSE06's edges that is too near the edge to tell whether p-type doping is hindered. This is in the growth that favours p-type doping most, with chemical potentials, counted from the elements at 0 K, of −0.54 eV for Cu, −0.09 eV for Sn and −0.04 eV for P, in equilibrium with solid Cu₂P₇ from the Materials Project.", "In that growth, with the Fermi level at the valence-band top, the formation energies, in the order in which the donors would pin it, are −0.07 eV for interstitial Cu (+), −0.07 eV for Sn on Cu (+), −0.08 eV for Sn on Cu (2+, spin 1/2), −0.02 eV for interstitial Sn (2+), 0.05 eV for Sn on Cu (3+), 0.36 eV for P on Cu (2+), 2.18 eV for interstitial Sn (4+), 1.91 eV for Sn on P (3+), 2.63 eV for interstitial P (4+, spin 1/2), 2.04 eV for interstitial P (3+), 2.93 eV for P on Cu (4+), 2.25 eV for the P vacancy (3+), 2.28 eV for P on Cu (3+, spin 1/2), 1.65 eV for interstitial P (2+, spin 1/2), 1.82 eV for the P vacancy (2+, spin 1/2), 0.92 eV for P on Sn (+), 1.87 eV for Sn on P (2+, spin 1/2), 0.96 eV for interstitial Sn (+, spin 1/2), 1.32 eV for the P vacancy (+), 3.11 eV for Cu on P (2+), 1.58 eV for Sn on P (+), 2.12 eV for interstitial P (+), 8.61 eV for the P₁₀ vacancy (4+), 2.93 eV for Cu on P (+, spin 1/2) and 9.07 eV for the P₁₀ vacancy (2+). Where a defect costs more at a greater charge, by these energies it never takes that charge with the Fermi level in the gap. Interstitial Cu (+) has 3 P at 2.23 Å and 1 Sn at 2.54 Å, and one Sn atom has moved 1.1 Å away from it.", "n-type limit: −0.66 eV, counted from the conduction-band bottom into the gap, and so inside the band. Only with the Fermi level there would the Cu vacancy (−) and Cu on Sn (3−) cost nothing. This is in the growth that favours n-type doping most, with chemical potentials, counted from the elements at 0 K, of −0.28 eV for Cu, 0.00 eV for Sn and −0.16 eV for P, in equilibrium with elemental Sn.", "In that growth, with the Fermi level at the conduction-band bottom, the formation energies, in the order in which the acceptors would pin it, are 0.66 eV for the Cu vacancy (−), 1.97 eV for Cu on Sn (3−), 0.73 eV for Cu on Sn (−), 1.62 eV for the Sn vacancy (2−), 0.84 eV for Sn on P (−), 2.79 eV for the P vacancy (3−), 1.88 eV for Cu on P (2−), 1.98 eV for Cu on Sn (2−, spin 1/2), 3.18 eV for P on Sn (3−), 2.15 eV for the P vacancy (2−, spin 1/2), 3.24 eV for Sn on P (3−), 2.41 eV for P on Sn (2−, spin 1/2), 2.44 eV for Sn on P (2−, spin 1/2), 2.69 eV for P on Cu (2−), 1.63 eV for Cu on P (−, spin 1/2), 3.54 eV for interstitial Sn (2−), 1.80 eV for P on Sn (−), 2.01 eV for the P vacancy (−), 2.03 eV for P on Cu (−, spin 1/2), 2.78 eV for interstitial P (−) and 3.05 eV for interstitial Sn (−, spin 1/2). Where a defect costs more at a greater charge, by these energies it never takes that charge with the Fermi level in the gap. Around the Cu vacancy (−), its 3 nearest P (at first 2.23 Å away) move about 0.05 Å inwards.", "The Cu vacancy (+), the Sn vacancy (2+), the Sn vacancy (+), the P₁₀ vacancy (6+), the P₁₀ vacancy (3+), the P₁₀ vacancy (5+), interstitial Cu (3+), interstitial Cu (2+), interstitial Sn (3+), Cu on Sn (+), Cu on P (4+), Cu on P (3+), Sn on P (5+), Sn on P (4+), P on Sn (3+) and P on Sn (2+) are left out, since each doesn't hold that charge here, and takes electrons from the valence band or from distant atoms. The Cu vacancy (3−), the Cu vacancy (2−), the Sn vacancy (4−), the Sn vacancy (3−), the P₁₀ vacancy (2−), the P₁₀ vacancy (−), interstitial Cu (−), interstitial Sn (4−), interstitial Sn (3−), interstitial P (3−), interstitial P (2−), Cu on P (4−), Cu on P (3−), Sn on Cu (−), P on Cu (4−), P on Cu (3−), P on Sn (5−) and P on Sn (4−) are left out, since each doesn't hold that charge here, and gives electrons to the conduction band or to distant atoms. Whether a defect holds a charge was tested only in PBEsol or r²SCAN, so a state that is left out might be held with the Fermi level between r²SCAN's band edge and HSE06's. Both limits lie beyond r²SCAN's own band edges, so such a state could pin the Fermi level sooner. A hole or an electron in a wide orbital that is made of a band's own states is taken to move with that band's edge from r²SCAN to HSE06. The formation energies above include that change, which is 0.79 eV for the P vacancy (3+), 0.39 eV for the P vacancy (2+, spin 1/2), 0.79 eV for interstitial Sn (4+), 0.05 eV for interstitial Sn (+, spin 1/2), 0.79 eV for interstitial P (3+), 0.39 eV for interstitial P (2+, spin 1/2), 1.18 eV for interstitial P (4+, spin 1/2), 1.58 eV for Cu on P (2+), 1.18 eV for Cu on P (+, spin 1/2), 0.79 eV for Sn on Cu (3+), 0.39 eV for Sn on Cu (2+, spin 1/2), 0.79 eV for Sn on P (+), 0.79 eV for Sn on P (3+), 0.79 eV for Sn on P (2+, spin 1/2), 0.79 eV for P on Cu (4+), 0.39 eV for P on Cu (3+, spin 1/2), 0.10 eV for the P vacancy (3−), 0.10 eV for interstitial Sn (2−), 0.05 eV for interstitial Sn (−, spin 1/2), 0.10 eV for Cu on P (2−), 0.10 eV for Sn on P (3−), 0.05 eV for Sn on P (2−, spin 1/2), 0.10 eV for P on Cu (2−), 0.10 eV for P on Sn (3−) and 0.05 eV for P on Sn (2−, spin 1/2).", "The remaining notes are on the crystal's structure and ground state.", "At its size, the gap in r²SCAN is typically 20 to 40% too narrow, by our tests, and can be under half the real one."]}, "run_times": {"this_property": ["Our DFT code, r²SCAN single point (15 atoms, 50 k-points): 9 s on 4 vCPUs (Intel Xeon Platinum 8488C).", "Our DFT code, HSE06 single point with band energies (15 atoms, 4×4×4 k-mesh, bands at 2 k-points): 75 s on 16 vCPUs (AMD EPYC).", "Our DFT code, r²SCAN single point with band energies (15 atoms, 4×4×4 k-mesh, bands at 4 k-points): 8 s on 4 vCPUs (AMD EPYC).", "Our DFT code, r²SCAN DFPT Γ-point phonons, permittivity and Born charges with their ground state (15 atoms, 108 k-points, 6×6×6 k-mesh for the density and further k-points of its own for the field's response): 2.6 min on 16 vCPUs (AMD EPYC).", "pydefect, finite-size charge corrections, 267 runs: 2 to 5 s each on 4 vCPUs, summing to 12 min.", "Its runs, timed or not, include those on the perfect crystal, and any on an element, but not those behind its hull of competing phases."]}}